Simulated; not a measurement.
{"formula": "Tm3FeSi3", "space_group": "C2/m", "property": "vacancy", "of": {"defect": "Fe vacancy", "charge": 0}, "method": {"name": "r²SCAN supercell, relaxed in a fixed cell", "program": "our DFT code", "known_error": "In 25 pure metals the vacancy's energy was 0.3 eV from the measured one on average and up to 1.1 eV off; no alloy or metallic compound was checked, and of magnetic compounds only two oxides, whose O vacancies were 0.3 and 0.9 eV too high."}, "notes": ["It is in an antiferromagnetic supercell of 84 atoms that repeats every 11.1 Å.", "The 4f electrons of Tm are held in the core, so their moments are left out, and their number can't change beside a vacancy.", "In the compound the chemical potential of Fe is at most its element's, and wherever it is lower, the vacancy costs less by as much.", "The remaining notes are on the crystal's structure and ground state.", "Tm is calculated as trivalent, with its 4f electrons held in the core, so their moment and levels are left out. Its PAW file is pslibrary's, regenerated with an added f projector that was set by agreement with VASP.", "r²SCAN puts the magnetic metals Cr, Fe and Co too low in energy beside many of their compounds, so one that has been made can seem unstable, most of all where that element is among its competing phases.", "r²SCAN can give a metal moments that are too large, or that the real one lacks, and can choose the wrong order."], "caution": "The crystal's structure or ground state is in some doubt; see the notes after the results.", "values": {"formation_energy_with_its_atom_put_in_its_element_eV": 1.32, "the_same_with_no_atom_moved_eV": 1.45, "element_as": "ferromagnetic bcc Fe (space group Im-3m)", "change_of_net_moment_without_4f_moments_muB": 1.6}, "structure": {"cell": {"a": 10.324, "b": 4.131, "c": 13.37, "beta": 110.77}, "sites": [["Tm", "4i", 0.0256, 0, 0.3786], ["Tm", "4i", 0.1015, 0, 0.9208], ["Tm", "4i", 0.2474, 0, 0.2277], ["Fe", "4i", 0.2547, 0, 0.5901], ["Si", "4i", 0.362, 0, 0.4566], ["Si", "4i", 0.3856, 0, 0.9247], ["Si", "4i", 0.451, 0, 0.7625]], "relaxed_in": "r²SCAN", "starting_structure": "a calculated one from the Materials Project"}, "ground_state": {"method": "r²SCAN", "program": "our DFT code", "energy_above_hull_meV_per_atom": 2, "magnetic_order_without_4f_moments": "antiferromagnetic"}, "notes_on_the_results": {"notes": ["Relaxing moves the nearest atoms: 4 Si by 0.02 to 0.14 Å outwards.", "A learned potential (PET-OMat) gave DFT its first guess, and found no other low minimum by pushing the atoms around this vacancy.", "The remaining notes are on the crystal's structure and ground state.", "In its magnetic order, a distortion shifts atoms by up to 0.02 Å, which is averaged out in the structure that is given."]}, "run_times": {"this_property": ["The learned potential PET-OMat, relaxations of a supercell with a vacancy (83 atoms, 1 defect position): 38 s on 16 vCPUs (AMD EPYC).", "Our DFT code, r²SCAN relaxation in a fixed cell, 2 runs (12 k-points, spin-polarised): 2.7 min (84 atoms, 4 steps) and 6.6 min (83 atoms, 5 steps) on 16 vCPUs (AMD EPYC).", "Our DFT code, r²SCAN single point, 3 runs (spin-polarised): from 58 s (28 atoms, 36 k-points) to 7.4 min (28 atoms, 336 k-points) on 16 vCPUs (AMD EPYC), summing to 13 min.", "Our DFT code, r²SCAN single point (83 atoms, 112 k-points, spin-polarised): 29 min on 32 vCPUs (AMD EPYC).", "Together these used 22 vCPU-hours.", "Its runs, timed or not, include those on the perfect crystal, but not any shared ones behind its element's energy."]}}